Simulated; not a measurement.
{"molecule": "BMe2(OPh)", "what": "The cross section and rate for the ionisation of dimethyl(phenoxy)borane by electrons, with its polarisability, in the gas", "formula": "C8H11BO", "ligands": {"Me": "methyl", "OPh": "phenoxo"}, "about": "Each species is calculated as one molecule in vacuum, in its lowest form found. Molecules are chosen to fill series, and some have never been made.", "series": ["The ions of MMe2(OPh), in the gas", "The ions of BMe2X, in the gas"], "method": {"structure": "The lowest form found of the neutral, a singlet, from starts that the learned potential OrbMol-v2 proposed. It was relaxed in ωB97X-D3(BJ), in PySCF.", "cross_section": "The binary-encounter-Bethe (BEB) model of Kim and Rudd (Phys. Rev. A 50, 3954), a formula with no fitted constant, on the binding and kinetic energies of Hartree–Fock orbitals from PySCF 2.15.1. Those are in def2-TZVP. The level with the largest share (98%) of the orbital that ωB97X-D3(BJ)'s ion lacks is moved to ωB97M-V's vertical ionisation energy, as is any that lies above that, and the others keep Hartree–Fock's energies, which are often too deep. The rates depend strongly on those levels, so they're rougher than the peak. It's the total over all the ions that a collision gives, but leaves out excitation followed by autoionisation. Orbitals of like energies are listed together.", "on_G₀W₀'s_levels": "The same sum, on ωB97X-D3(BJ)'s orbitals in that basis, with their binding energies from PySCF's G₀W₀ (density-fitted, by analytic continuation), and with no level moved. Each estimates a band of the photoelectron spectrum, without spin–orbit coupling, though beyond about 20 eV a real band often breaks up into satellites. Levels that DFT puts deeper than 40 eV only keep DFT's energies, and are marked so. A level's make-up is Löwdin's, in the free atoms' orbitals.", "dipole_and_polarisability": "ωB97M-V without its VV10 term, in PySCF, with all electrons in x2c-TZVPPall and diffuse functions. The polarisability is the electronic part alone, from the dipole in small static fields."}, "checks_against_measurements": ["On 13 measured peak cross sections of main-group molecules (etchants, CO2 and halides of Si, Ga, Ge and Sn), BEB on Hartree–Fock's levels is off by a mean of 1.54 Å² (20.6%), and it misses the limits that were set beforehand (20% in values, 50% in their differences, and 85% of those with the right sign). Its mean signed error is -9.8%, and its largest is 3.71 Å². Its differences between related molecules are 38% off, and 10 of the 11 that are clearly not zero have the right sign. On those 13, BEB on G₀W₀'s levels is off by 22.7%, and misses the limits too. On 7 more (alcohols, oxides of nitrogen and C2H2), which are too few to judge, the two are off by 12.5% and 20.6%, or 16.1% and 19.5% with a rough value for SiMe4.", "The rates, and the cross sections away from the peak, aren't checked.", "On 240 measured photoelectron bands up to 20 eV, of 50 small closed-shell molecules with no metal (matched in order), G₀W₀ is off by a mean of 0.24 eV (1.6%) and at most 1.0 eV, which passes the limit of 3% that was set beforehand. On 58 measured first bands of closed shells, many with heavy atoms, G₀W₀ is off by a mean of 0.15 eV (1.3%) and at most 0.5 eV, which passes the limit of 3% that was set beforehand. Radicals' aren't checked.", "On 16 measured polarisabilities (of hydrides, halides, three metallocenes and OsO4), ωB97M-V is off by a mean of 0.31 Å³ (3.6%), which passes the limit of 6% that was set beforehand, as do its trends. It had no case like this one, so this counts as unchecked."], "vertical_ionisation_energy_eV": {"ωB97M-V": 8.79, "PBE0-D3(BJ)": 8.69, "r²SCAN-D4": 8.56, "B2GP-PLYP-D3(BJ)": 8.85, "CCSD(T)": 8.95}, "Hartree–Fock_orbitals_[binding_eV,kinetic_eV,electrons]": [[8.9, 32.9, 2, "moved to the ionisation energy"], [9.3, 28.0, 2], [12.0, 37.8, 2], [13.0, 47.8, 2], [13.5, 29.3, 2], [13.9, 35.8, 2], [14.2, 40.5, 2], [14.3, 32.0, 4], [14.4, 26.8, 2], [15.3, 30.7, 2], [15.8, 27.0, 2], [16.1, 32.1, 2], [16.6, 36.4, 2], [17.6, 42.5, 4], [18.5, 34.2, 2], [20.1, 40.9, 2], [22.6, 45.1, 2], [22.8, 38.9, 2], [25.1, 34.0, 2], [26.1, 34.1, 2], [27.6, 43.8, 4], [31.2, 40.8, 2], [37.9, 69.9, 2], [207.2, 296.6, 2], [305.7, 435.9, 16], [559.8, 794.3, 2]], "BEB_cross_section_Å²": {"10 eV": 0.326, "12 eV": 1.03, "15 eV": 2.6, "20 eV": 6.83, "30 eV": 13.5, "50 eV": 19.3, "70 eV": 20.7, "100 eV": 20.4, "200 eV": 16.3, "500 eV": 9.65, "1000 eV": 5.87}, "its_peak": {"eV": 77, "Å²": 20.8}, "BEB_rate_coefficient_for_Maxwellian_electrons_m³_per_s": {"kT = 2 eV": {"value": 5.5e-16, "with_the_methods'_highest_and_lowest_ionisation_energies": [5.3e-16, 6e-16]}, "kT = 3 eV": {"value": 4.1e-15, "with_the_methods'_highest_and_lowest_ionisation_energies": [3.9e-15, 4.2e-15]}, "kT = 5 eV": {"value": 2.6e-14, "with_the_methods'_highest_and_lowest_ionisation_energies": [2.5e-14, 2.6e-14]}, "kT = 10 eV": {"value": 1.4e-13, "with_the_methods'_highest_and_lowest_ionisation_energies": [1.3e-13, 1.4e-13]}}, "on_G₀W₀'s_levels": {"G₀W₀_levels_[binding_eV,kinetic_eV,electrons,make-up]": [[8.9, 37.5, 2, "85% C 2p"], [9.4, 30.1, 2, "98% C 2p"], [11.0, 38.9, 2, "62% C 2p"], [11.6, 51.4, 2, "43% O 2p, 37% C 2p"], [12.7, 37.6, 4, "60% C 2p, 20% H 1s"], [12.9, 42.6, 2, "51% C 2p, 24% H 1s"], [13.2, 30.4, 4, "70% C 2p, 23% H 1s"], [13.6, 26.5, 2, "59% C 2p, 38% H 1s"], [14.3, 28.0, 2, "56% C 2p, 27% H 1s"], [14.7, 32.9, 2, "71% C 2p, 25% H 1s"], [14.8, 27.3, 2, "61% C 2p, 23% H 1s"], [15.0, 36.5, 2, "58% C 2p, 22% H 1s"], [15.6, 41.1, 4, "57% C 2p, 22% O 2p"], [16.8, 36.4, 2, "47% C 2p, 25% H 1s"], [18.1, 39.0, 2, "47% C 2p, 23% O 2p"], [19.9, 46.5, 2, "37% C 2p, 25% C 2s"], [20.0, 39.5, 2, "52% C 2p, 29% C 2s"], [22.1, 34.8, 2, "49% C 2s, 33% H 1s"], [22.8, 35.1, 2, "49% C 2s, 31% H 1s"], [23.6, 44.8, 4, "56% C 2s, 26% C 2p"], [26.4, 41.6, 2, "67% C 2s, 20% C 2p"], [32.0, 70.2, 2, "60% O 2s"], [186.7, 296.1, 2, "99% B 1s", "DFT's"], [279.7, 435.4, 16, "99% C 1s", "DFT's"], [523.5, 793.7, 2, "100% O 1s", "DFT's"]], "BEB_cross_section_Å²": {"10 eV": 0.273, "12 eV": 1.04, "15 eV": 3.23, "20 eV": 8.36, "30 eV": 16.0, "50 eV": 22.2, "70 eV": 23.5, "100 eV": 22.9, "200 eV": 18.2, "500 eV": 10.7, "1000 eV": 6.48}, "its_peak": {"eV": 74, "Å²": 23.6}, "BEB_rate_coefficient_for_Maxwellian_electrons_m³_per_s": {"kT = 2 eV": 6e-16, "kT = 3 eV": 4.7e-15, "kT = 5 eV": 3.1e-14, "kT = 10 eV": 1.6e-13}, "agreement": "Its first level, at 8.89 eV, is 1% above ωB97M-V's vertical ionisation energy. Its peak is 13% above that on Hartree–Fock's levels, and its rate at kT = 3 eV is 16% above theirs."}, "in_ωB97M-V": {"dipole_moment_D": 1.02, "mean_polarisability_Å³": 16.6}, "atoms_in_ωB97X-D3(BJ)_Å": "B 0.000 0.000 0.000; C 0.300 0.629 1.410; H -0.090 -0.031 2.205; H -0.131 1.632 1.545; H 1.389 0.684 1.581; C 0.536 -1.412 -0.457; H 1.170 -1.310 -1.355; H -0.294 -2.073 -0.758; H 1.123 -1.922 0.321; C -2.291 -0.398 -2.309; C -2.646 -0.803 -3.597; C -1.835 -0.482 -4.688; C -0.664 0.251 -4.485; C -0.299 0.658 -3.201; C -1.114 0.327 -2.117; O -0.774 0.756 -0.851; H -2.918 -0.636 -1.446; H -3.568 -1.372 -3.748; H -2.118 -0.800 -5.695; H -0.026 0.510 -5.334; H 0.612 1.235 -3.026", "run_times": ["ωB97X-D3(BJ) relaxations of a neutral species, with its vibrations, and its single points in four functionals and with spin–orbit coupling, and its ions at that structure, its Hartree–Fock orbitals and its dipole in small fields, in PySCF (21 atoms): 1,073 s on 8 vCPUs (Intel Xeon).", "ωB97X-D3(BJ) single points of a neutral and its cation, with the neutral's Hartree–Fock orbitals and G0W0 levels, in PySCF (21 atoms): 156 s on 8 vCPUs (AMD EPYC)."]}